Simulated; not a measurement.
{"formula": "TaW", "space_group": "Fd-3m", "property": "pair of antisites", "of": {"defect": "Ta and W on each other's sites", "charge": 0}, "method": {"name": "r²SCAN supercell, relaxed in a fixed cell", "program": "dft", "known_error": "It wasn't checked against measurement; in seven tests a larger cell changed it by up to 0.34 eV, and may change it by more where the two atoms aren't neighbours or leave their sites."}, "notes": ["Two nearby atoms of unlike elements, from among Ta and W, were exchanged in a supercell of 64 atoms that repeats every 11.2 Å, and all atoms were relaxed in the fixed cell.", "The values leave out spin–orbit coupling."], "structure": {"origin_choice": 2, "cell": {"a": 6.449}, "sites": [["Ta", "8a", 0.125, 0.125, 0.125], ["W", "8b", 0.375, 0.375, 0.375]], "relaxed_in": "r²SCAN", "starting_structure": "an ordered model of a disordered alloy, made by putting other elements into a structure from the Materials Project or the Crystallography Open Database and relaxing it with the learned potential PET-OMat"}, "values": {"energy_to_exchange_two_nearby_atoms_eV": -0.07}, "ground_state": {"method": "r²SCAN", "program": "dft", "energy_above_hull_meV_per_atom": 39, "magnetic_order": "none"}, "notes_on_the_results": {"notes": ["The pair is Ta–W (2.79 Å), whose exchange takes −0.07 eV. Since that is below zero, the crystal is lower with some atoms exchanged than in this order.", "The mean distance to the atoms that were nearest to each site goes from 2.79 to 2.77 Å with W on Ta's site (5 Ta and 3 W) and from 2.79 to 2.82 Å with Ta on W's site (5 W and 3 Ta).", "A learned potential (PET-OMat) gave DFT its first guess, and found no other low minimum by pushing the atoms around this pair, leaving aside any in which it goes back.", "The remaining notes are on the crystal's structure and ground state.", "The crystal lies 39 meV per atom above another structure of this formula, one from OQMD in space group Imma."]}, "run_times": {"this_property": ["The learned potential PET-OMat, relaxations of a supercell with an antisite pair (64 atoms, 1 defect position): 19 s on 16 vCPUs (AMD EPYC).", "r²SCAN relaxation in a fixed cell, 2 runs (64 atoms, 3×3×3 k-mesh): 39 s (4 steps) and 45 s (3 steps) on 16 vCPUs (AMD EPYC).", "r²SCAN single point, 3 runs (64 atoms): from 66 s (3×3×3 k-mesh, spin-polarised) to 3.0 min (6×6×6 k-mesh) on 16 vCPUs (AMD EPYC), summing to 5.5 min.", "r²SCAN single point, 2 runs (4 atoms): 4 s (432 k-points) and 7 s (3,456 k-points) on 4 vCPUs (AMD EPYC).", "Together these used 1.9 vCPU-hours.", "Its runs, timed or not, include those on the perfect crystal."]}}